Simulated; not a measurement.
{"formula": "MoSe2", "space_group": "P-6m2", "property": "Pockels effect", "method": {"name": "r²SCAN perturbation theory for χ⁽²⁾, the Raman tensors and the Born charges, and r²SCAN+rVV10 finite displacements for the vibrations at Γ, in a clamped cell at 0 K and at low optical frequency", "program": "The DFT code, with our own scripts for combining those by Veithen, Gonze and Ghosez's formula", "known_error": "In our tests on three crystals whose gaps in r²SCAN are under 1.5 eV, CdSe's r was 0.9 times the measured one, GaAs's 1.4 times, and CuCl's had the wrong sign."}, "notes": ["r is in Voigt's notation, with x along a and z along c. Symmetry gives the entries that aren't listed, and all change sign in the inverted crystal.", "Each largest value is over all polarisations of the light and directions of the field. The field's sense, which isn't given, is the one that makes r positive, and its parts' signs follow that.", "A field E changes the refractive index n by −n³rE/2."], "caution": "The crystal's structure or ground state is in some doubt; see the notes after the results.", "values": {"largest_r_pm_per_V": 0.01, "largest_n3r_pm_per_V": 0.69, "largest_n3r_over_the_permittivity_along_the_field_pm_per_V": 0.04, "of_the_largest_r": {"light_polarised": "along a", "field": "at θ = 90° from z and φ = 90° from x", "electrons_part_pm_per_V": -0.03, "ions_part_pm_per_V": 0.04, "clamped_permittivity_along_the_field": 15.9, "vibrations_that_give_most": [{"frequency_cm-1": 287, "part_pm_per_V": 0.08, "kinetic_energy": "62% on Mo and 38% on Se"}, {"frequency_cm-1": 287, "part_pm_per_V": -0.04, "kinetic_energy": "62% on Mo and 38% on Se"}]}, "of_the_largest_n3r_over_the_permittivity": {"light_polarised": "along a", "field": "at θ = 50° from z and φ = 90° from x", "refractive_index": 3.931, "r_pm_per_V": 0.01, "electrons_part_pm_per_V": -0.02, "ions_part_pm_per_V": 0.03, "clamped_permittivity_along_the_field": 11.7, "vibrations_that_give_most": [{"frequency_cm-1": 287, "part_pm_per_V": 0.06, "kinetic_energy": "62% on Mo and 38% on Se"}, {"frequency_cm-1": 287, "part_pm_per_V": -0.03, "kinetic_energy": "62% on Mo and 38% on Se"}]}, "r_pm_per_V": {"r22": -0.01}, "electrons_parts_pm_per_V": {"r22": 0.03}, "ions_parts_pm_per_V": {"r22": -0.04}, "refractive_indices_for_light_polarised": {"across c": 3.931, "along c": 2.409}}, "measured": ["Measured on MoSe2 (2H, P63/mmc): refractive index 4.22 (single crystal, in the basal plane, 77 K, long-wavelength limit, n-type).", "Measured on MoSe2 (P63/mmc): refractive index 4.22.", "Measured on MoSe2 (2H, P63/mmc): refractive index 4.8 (at 630 nm, Kramers-Kronig reflectivity).", "Measured on MoSe2 (layered, uniaxial, P63/mmc): refractive index 4.21 (at 1550 nm, in the basal plane, spectroscopic ellipsometry)."], "structure": {"cell": {"a": 3.304, "c": 20.25}, "sites": [["Mo", "1a", 0, 0, 0], ["Mo", "2h", "1/3", "2/3", 0.3233], ["Se", "2g", 0, 0, 0.2414], ["Se", "2g", 0, 0, 0.4051], ["Se", "2h", "1/3", "2/3", 0.0819]], "relaxed_in": "r²SCAN+rVV10", "starting_structure": "a calculated one from the Alexandria database"}, "ground_state": {"method": "r²SCAN+rVV10", "program": "dft", "energy_above_hull_meV_per_atom": 8, "magnetic_order": "none"}, "notes_on_the_results": {"notes": ["The electrons' response keeps r²SCAN's own gap, which is about 1.2 eV on its k-mesh, though a mesh can miss the band edges. The cell is clamped, as above its acoustic resonances, so the part that a piezoelectric strain adds is left out.", "The product n³r is largest for about the same light and field as r.", "The remaining notes are on the crystal's structure and ground state.", "In a separate calculation of its elastic constants at 0 K, a strain lowered the structure's energy, so it came out mechanically unstable. These values are for it undistorted.", "The crystal lies 8 meV per atom above another structure of this formula, one from the Materials Project in space group R3m.", "At its size, the gap in r²SCAN+rVV10 is typically 20 to 40% too narrow, by our tests, and can be under half the real one."]}, "run_times": {"this_property": ["r²SCAN DFPT Raman tensors and χ⁽²⁾ with their ground state (9 atoms, 98 k-points, 200-point k-mesh for the density and further k-points of its own for the field's response): 2.5 min on 16 vCPUs (AMD EPYC).", "r²SCAN+rVV10 finite-difference Γ-point phonons with their ground state (9 atoms, 128 k-points): 63 s on 16 vCPUs (AMD EPYC).", "r²SCAN DFPT permittivity and Born charges with their ground state (9 atoms, 128 k-points, further k-points of its own for the field's response): 21 s on 16 vCPUs (AMD EPYC).", "Together these used 62 vCPU-minutes."]}}